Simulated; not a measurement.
{"formula": "Tl4AgNp3O12", "space_group": "Im-3m", "property": "Mössbauer parameters", "of": {"nucleus": "237Np"}, "method": {"name": "r²SCAN", "program": "dft", "known_error": "In our tests its isomer shifts missed 6 measured ones by 6 mm/s on average, of a range of 92."}, "notes": ["The parameters are for atoms at rest. They are calculated with harder PAW data than usual. Velocities are for the γ ray of 59.54 keV. They are calculated without the U, on the structure and in the magnetic order that r²SCAN+U gave. The coupling is eQVzz, for the ground level's tabulated quadrupole moment Q of +3886 mb (Stone, IAEA, INDC(NDS)-0833, 2021).", "The isomer shift is against NpAl₂, from the density at the nucleus by a straight line that is fitted to the measured shifts of 6 sites. So few sites, of which only one is in a metal, make the known error itself unsure. The one of Np(VI) was missed by 16 mm/s when it was left out of the fit. We haven't compared this nucleus's calculated couplings with measured ones.", "Spin–orbit coupling is left out, which can move the gradients at and beside Tl and Np. In our tests it moved some heavy elements' by next to nothing, and Bi's in Bi₂Se₃ by over half.", "The gradients are those of the magnetic state, whose order, uneven filling of the orbitals or slight distortion can give a site a gradient or an asymmetry that the structure's symmetry forbids.", "A range runs over a site's atoms, which the magnetic state makes differ.", "The remaining notes are on the crystal's structure and ground state.", "The ground state's moments on neptunium are the spins alone, without the orbital moments that spin–orbit coupling brings. The real moments on neptunium, and their order, may be quite different, or they may vanish.", "r²SCAN+U can choose the wrong magnetic order, or give one to a crystal that really has none."], "caution": "The crystal's structure or ground state is in some doubt; see the notes after the results.", "structure": {"cell": {"a": 8.611}, "sites": [["Tl", "8c", 0.25, 0.25, 0.25], ["Ag", "2a", 0, 0, 0], ["Np", "6b", 0, 0.5, 0.5], ["O", "12d", 0.25, 0, 0.5], ["O", "12e", 0.2782, 0, 0]], "relaxed_in": "r²SCAN+U (U = 1 eV on Np)", "starting_structure": "a calculated one from the Alexandria database"}, "values": {"sites": {"Np": {"isomer_shift_mm_per_s": {"from": -65, "to": -59}, "quadrupole_coupling_mm_per_s": null}}}, "ground_state": {"method": "r²SCAN+U", "program": "dft", "energy_above_hull_meV_per_atom": 48, "magnetic_order": "antiferromagnetic"}, "notes_on_the_results": {"notes": ["At Np the calculation gives a quadrupole coupling eQVzz of +105.13 to +112.00 mm/s, from Vzz = +53.7 to +57.2 along ⟨100⟩ (towards a neighbouring O) and η = 0, with Vzz in 10²¹ V/m².", "No quadrupole coupling is given as a value, since the f shell may be partly filled, and this calculation can't be relied on for which of its orbitals are filled.", "No hyperfine field is given, since at Np it usually comes mostly from the 5f electrons' orbital moment, which needs spin–orbit coupling.", "The remaining notes are on the crystal's structure and ground state.", "The electrons with a U may settle in several states, and this is the lowest that a search found in this cell.", "The ground state's Fermi level lies about 0.2 eV below a gap of about 1.7 eV, with 2 holes between them for every 40 atoms. A functional without exact exchange, or a high symmetry, can spread out a carrier that the real crystal traps.", "The crystal comes out as a metal with its U, which suits insulators: a U favours moments, and an order of charges or orbitals that would open a gap can be missed."]}, "run_times": {"this_property": ["r²SCAN single point (40 atoms, 3×3×3 k-mesh, spin-polarised): 2.5 min on 4 vCPUs (Intel Xeon).", "r²SCAN single point (40 atoms, 128 k-points, spin-polarised): 2.1 min on 16 vCPUs (Intel Xeon).", "r²SCAN single point with electric field gradients (40 atoms, 256 k-points, spin-polarised, 800 eV cutoff): 4.6 min on 32 vCPUs (Intel Xeon).", "r²SCAN single point with electric field gradients, 3 runs (40 atoms, spin-polarised, 800 eV cutoff): from 2.4 min (5×5×5 k-mesh) to 7.5 min (256 k-points) on 16 vCPUs (Intel Xeon), summing to 12 min.", "Together these used 6.5 vCPU-hours."]}}